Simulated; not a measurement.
{"formula": "Cu2MgSiSeS3", "space_group": "Cm", "property": "relaxed structure and formation energy", "method": {"name": "r²SCAN", "program": "dft", "known_error": "On compounds other than oxides and halides in our tests, it missed measured formation enthalpies by 0.06 eV per atom and volumes by 1.6% on average. Its competing phases and elements may have used one too. Put on one zero, their energies agreed within 0.13 meV per atom in nine of ten, but about one magnetic run in fifty ended in another state."}, "notes": ["A learned potential took the relaxation's first steps, and DFT finished it. No distortion of lower symmetry was looked for, except any that an order of spins or orbitals brings, so the crystal may be unstable against one.", "The hull is built from a list of measured and predicted phases of these elements, in the same method. Most of those were relaxed by a learned potential and then loosely by DFT, which in a few left the potential's cell as it was.", "In our tests the cohesive energies of 22 transition metals missed by 0.4 eV per atom on average, and a compound carries its elements' errors in proportion.", "A label such as S1 counts that element's sites, in the structure's order.", "The formation energy is relative to fcc Cu, hcp Mg, diamond Si, trigonal Se and orthorhombic S₈.", "Our list of phases has no other structure of this formula, so none was compared.", "r²SCAN puts Cu's and Ag's filled d levels too high, so such a compound's gap is typically 0.6 to 1.1 eV too narrow, and can close."], "values": {"formation_energy_eV_per_atom": -0.79, "energy_above_hull_meV_per_atom": 15, "cohesive_energy_eV_per_atom": 3.99, "band_gap_eV": 1.89, "gap_is_direct": true, "least_direct_gap_eV": 1.89, "density_g_per_cm3": 3.8, "volume_Å3_per_atom": 19.36, "magnetic_order": "none", "dimensions_of_bonding": 3, "is_polar": true, "nearest_neighbours_Å": {"Si–S": 2.15, "Si–Se": 2.28, "Cu–S": 2.29, "Mg–S": 2.46}, "neighbours": {"Cu": "3 S at 2.29 Å and 1 Se at 2.44 Å [CuS₃Se tetrahedron, angles 104 to 116°]", "Mg": "3 S (1 at 2.46 and 2 at 2.47 Å) and 1 Se at 2.57 Å [MgS₃Se tetrahedron, angles 104 to 120°]", "Si": "3 S at 2.15 Å and 1 Se at 2.28 Å [SiS₃Se tetrahedron, angles 106 to 112°]", "Se": "1 Si at 2.28 Å, 2 Cu at 2.44 Å and 1 Mg at 2.57 Å", "S1": "1 Si at 2.15 Å, 2 Cu at 2.29 Å and 1 Mg at 2.46 Å", "S2": "1 Si at 2.15 Å, 2 Cu at 2.29 Å and 1 Mg at 2.47 Å"}, "shortest_distances_of_other_pairs_Å": {"Cu–Cu": 3.64, "Cu–Mg": 3.65, "Cu–Si": 3.67, "Mg–Si": 3.76}, "lowest_mixture_of_other_formulas": [{"formula": "Mg2SiS4", "space_group": "Pnma", "share_of_atoms": 0.438, "formation_energy_eV_per_atom": -1.327, "structure_is_from": "the Materials Project"}, {"formula": "Cu3SiS4", "space_group": "I-42m", "share_of_atoms": 0.25, "formation_energy_eV_per_atom": -0.536, "structure_is_from": "Alexandria"}, {"formula": "Cu3SiSe4", "space_group": "I-42m", "share_of_atoms": 0.25, "formation_energy_eV_per_atom": -0.36, "structure_is_from": "OQMD"}, {"formula": "Cu", "share_of_atoms": 0.062}], "energy_above_that_mixture_meV_per_atom": 15}, "structure": {"cell": {"a": 7.73, "b": 7.718, "c": 6.441, "beta": 126.28}, "sites": [["Cu", "4b", 0, 0.236, 0], ["Mg", "2a", 0.4921, 0, 0.4727], ["Si", "2a", 0.9837, 0, 0.4826], ["Se", "2a", 0.3494, 0, 0.746], ["S", "2a", 0.8867, 0, 0.7336], ["S", "4b", 0.3639, 0.2769, 0.234]], "relaxed_in": "r²SCAN", "before_relaxation": {"source": "a calculated one from the Open Quantum Materials Database", "space_group": "Cm", "cell": {"a": 7.776, "b": 7.74, "c": 6.478, "beta": 126.12}, "sites": [["Cu", "4b", 0, 0.2374, 0], ["Mg", "2a", 0.4954, 0, 0.4754], ["Si", "2a", 0.9832, 0, 0.4819], ["Se", "2a", 0.349, 0, 0.7444], ["S", "2a", 0.8877, 0, 0.7346], ["S", "4b", 0.3636, 0.2761, 0.2342]]}}, "notes_on_the_results": {"notes": ["Through its 1 Se and 3 S, Cu shares corners with 4 Cu (Cu–S/Se–Cu 105 to 115°), 4 Mg and 4 Si. Through its 1 Se and 3 S, Mg shares corners with 8 Cu and 4 Si. Through its 1 Se and 3 S, Si shares corners with 8 Cu and 4 Mg.", "No moments survive from a start with parallel spins.", "The band gap is direct, at Γ."]}, "run_times": {"relaxation_and_ground_state": ["The learned potential PET-MAD, first guess at the structure, which DFT may not use (8 atoms): 11 s on 4 vCPUs (Intel Xeon).", "r²SCAN single point, 2 runs (8 atoms): 9 s (60 k-points, spin-polarised) and 21 s (245 k-points) on 4 vCPUs (Intel Xeon 6975P-C).", "r²SCAN relaxation (8 atoms, 60 k-points, 5 steps): 9 s on 4 vCPUs (AMD EPYC).", "r²SCAN single point with band energies, 2 runs (8 atoms, 60 k-points): 21 s (bands at 144 k-points) and 26 s (bands at 5 k-points) on 4 vCPUs.", "Together these used 6.5 vCPU-minutes."]}}